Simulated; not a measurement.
{"formula": "Ni", "space_group": "Fm-3m", "property": "the elastic constants, and the bulk, shear and Young's moduli", "method": {"name": "small strains, starting from the crystal as relaxed in PBE+D3", "program": "our DFT code", "run_in": "PBE+D3", "as_run": ["Our DFT code strained the relaxed crystal, in PBE+D3."], "in_general": "The cell is strained slightly along each independent direction, its atoms are relaxed, and the elastic constants are read from the stresses, in the ground state's own method and magnetic order. The moduli are Hill's means for a dense polycrystal at 0 K. They say how a perfect crystal gives at first, and nothing of when it yields or breaks. Our DFT code, VASP or ABINIT gives the forces and stresses, and our own scripts fit the constants to them. Outside our DFT code they also relax the atoms, and they correct VASP's stress for its cutoff."}, "notes": ["Our DFT code strained the relaxed crystal, in PBE+D3."], "structure": {"cell": {"a": 3.478}, "sites": [["Ni", "4a", 0, 0, 0]], "relaxed_in": "PBE+D3", "starting_structure": "a measured one from the Crystallography Open Database"}, "values": {"bulk_modulus_in_GPa": 219, "shear_modulus_in_GPa": 107, "Young's_modulus_in_GPa": 276}, "notes_on_the_results": {"notes": ["Elastic constants in GPa (atoms relaxed under strains of about 2%): C₁₁ = 307, C₁₂ = 175, C₄₄ = 149.", "A polycrystal, by Hill's mean: bulk modulus 219 GPa, shear modulus 107 GPa, Young's modulus 276 GPa, Poisson's ratio 0.29."]}, "run_times": {"this_calculation": ["Our DFT code, PBE+D3 relaxation in a fixed cell for the elastic constants, 2 runs (1 atom, 33×33×33 k-mesh, spin-polarised, 1 step): 23 to 24 s each on 16 vCPUs (AMD EPYC).", "Our DFT code, PBE+D3 relaxation in a fixed cell for the elastic constants (1 atom, 33×33×33 k-mesh, spin-polarised, 1 step): 6 s on 4 vCPUs (AMD EPYC).", "Together these used 13 vCPU-minutes."]}}